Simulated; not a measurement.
{"formula": "BaCa6V4O17", "space_group": "R-3m", "property": "spin–orbit splittings at the band edges", "method": {"name": "r²SCAN with spin–orbit coupling", "program": "dft", "known_error": "In our tests on 11 semiconductors with no atom heavier than tellurium, r²SCAN's split-off energies were typically 5% under the measured ones (in Carrier and Wei, arXiv:cond-mat/0403409), while its gaps are usually too narrow, and its spin splittings have had only one test against measurement (Sakano et al., arXiv:1205.3005)."}, "notes": ["The bands, and so the gap, were made self-consistent with spin–orbit coupling, with no atom moved.", "The crystal has an inversion, which with time reversal keeps every level twofold, so no band's spins are split.", "Coordinates of k are in the reciprocal axes of the conventional cell.", "The remaining notes are on the crystal's structure and ground state.", "In our tests on thirteen oxides of pentavalent V, the gap in r²SCAN was from 13% narrower than the measured one to 30% wider, and more often wider."], "structure": {"cell": {"a": 7.245, "c": 26.159}, "sites": [["Ba", "3a", 0, 0, 0], ["Ca", "18h", 0.1528, 0.8472, 0.4373], ["V", "6c", 0, 0, 0.1353], ["V", "6c", 0, 0, 0.3173], ["O", "3b", 0, 0, 0.5], ["O", "6c", 0, 0, 0.2009], ["O", "6c", 0, 0, 0.3842], ["O", "18h", 0.1256, 0.8744, 0.7074], ["O", "18h", 0.1287, 0.8713, 0.1159]], "relaxed_in": "r²SCAN", "starting_structure": "a guess, made by putting other elements into another crystal's structure, and relaxing or resizing it with learned potentials"}, "values": {"r²SCAN_gap_without_the_coupling_eV": 2.89, "r²SCAN_gap_with_the_coupling_eV": 2.88, "valence_top_at": "zone-boundary point k = (0, 0.5, 1)", "conduction_bottom_at": "zone-boundary point k = (0, 0.5, 1)", "valence_spin_splitting_meV": 0, "valence_spin_splitting_coefficient_α_eV_Å": 0, "conduction_spin_splitting_meV": 0, "conduction_spin_splitting_coefficient_α_eV_Å": 0}, "ground_state": {"method": "r²SCAN", "program": "dft", "energy_above_hull_meV_per_atom": 0, "magnetic_order": "none"}, "notes_on_the_results": {"notes": ["Without the coupling, the valence edge at the zone-boundary point k = (0, 0.5, 1) has three levels within 290 meV. With it, the second pair of levels there lies 48 meV lower than the first, and the third 292 meV lower. The closest fit to one threefold level has a split-off energy of 23 meV. That doesn't count as a value, since unrelated levels can fit so small an energy by chance.", "Without the coupling, the conduction edge isn't a threefold level that lies clear of the other bands, so it gets no split-off energy."]}, "run_times": {"this_property": ["r²SCAN+SOC single point with band energies (28 atoms, 25 k-points, with a search for the band edges over many further k-points): 34 s on 16 vCPUs (AMD EPYC)."]}}